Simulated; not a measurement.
{"formula": "BaAg2Zn2", "space_group": "P-1", "property": "electric field gradients and quadrupole couplings", "method": {"name": "r²SCAN", "program": "dft", "known_error": "In our tests on 74 crystals, 83 quadrupole couplings of various elements lay typically 10% from the measured ones, and within 25% four times in five, though small ones can be far off."}, "notes": ["The gradients are for atoms at rest. Vzz is the tensor's principal value of largest size. A coupling is the size of eQVzz/h, for the isotope's tabulated quadrupole moment Q (Stone, IAEA, INDC(NDS)-0833, 2021). A site's number counts its element's sites in the structure's order."], "caution": "Some of these results are doubtful; see the notes after them.", "values": {"sites": {"Ba": {"Vzz_1e21_V_per_m2": -2.01, "asymmetry": 0.07, "isotope": "137Ba", "quadrupole_coupling_size_MHz": 11.5, "highest_NQR_line_MHz": 5.74}, "Ag1": {"Vzz_1e21_V_per_m2": -7.45, "asymmetry": 0.74}, "Ag2": {"Vzz_1e21_V_per_m2": 8.42, "asymmetry": 0.97}, "Zn1": {"Vzz_1e21_V_per_m2": 5.4, "asymmetry": 0.43, "Vzz_axis": "at 89° to its shortest bond (to Zn)", "isotope": "67Zn", "quadrupole_coupling_size_MHz": 15.9, "highest_NQR_line_MHz": 4.61}, "Zn2": {"Vzz_1e21_V_per_m2": 5.32, "asymmetry": 0.5, "Vzz_axis": "at 63° to its shortest bond (to Ag)", "isotope": "67Zn", "quadrupole_coupling_size_MHz": 15.7, "highest_NQR_line_MHz": 4.51}}}, "structure": {"cell": {"a": 6.497, "b": 6.31, "c": 7.304, "alpha": 65.02, "beta": 83.92, "gamma": 63.36}, "sites": [["Ba", "2i", 0.2465, 0.3545, 0.2455], ["Ag", "2i", 0.118, -0.0466, 0.7046], ["Ag", "2i", 0.3837, 0.2411, 0.7754], ["Zn", "2i", 0.1969, 0.9787, 0.0367], ["Zn", "2i", 0.3046, 0.7001, 0.4838]], "relaxed_in": "r²SCAN", "starting_structure": "a calculated one from the Alexandria database"}, "ground_state": {"method": "r²SCAN", "program": "dft", "energy_above_hull_meV_per_atom": 71, "magnetic_order": "none"}, "notes_on_the_results": {"notes": ["At Ba, Ag1 and Ag2, a coarser mesh of k-points may change the gradient by up to a quarter, or by 0.04 × 10²¹ V/m² where it is small.", "Where the asymmetry is near 1, Vzz's sign and axis say little.", "The remaining notes are on the crystal's structure and ground state.", "The crystal's relaxation moved far from the starting structure.", "Another structure of this formula, one from Alexandria in space group I4/mmm, lies 24 meV per atom below the crystal."]}, "run_times": {"this_property": ["r²SCAN single point with electric field gradients, 2 runs (10 atoms): 60 s (800 k-points) and 2.9 min (1,690 k-points) on 16 vCPUs (Intel Xeon)."]}}